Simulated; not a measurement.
{"formula": "BeSe", "space_group": "P4_2/mnm", "property": "phonon spectrum", "method": {"name": "harmonic phonons by finite displacements in r²SCAN", "program": "The DFT code for the forces and phonopy 4.13 for the interpolation, with our own scripts for the force constants and sums", "known_error": "In our tests of r²SCAN on insulators without moments, the highest optical frequency at Γ, without any longitudinal shift, was typically 1.3% from the measured one (91 crystals) and the entropy at 298 K 1.2% (62), with nine in ten within about 6 and 4%, but one soft polar mode was 30% too low."}, "notes": ["The force constants are from frozen waves at 7 distinct wavevectors, on a superlattice that is at least 14 Å across.", "The LO–TO splitting is from Born charges and ε∞ found by perturbation theory with r²SCAN.", "The optical frequencies at Γ are without the shift of the longitudinal modes.", "The sums over the modes are given whether or not the crystal survives to each temperature, and leave out anharmonicity and thermal expansion.", "An instability between the calculated wavevectors could be missed, as could a weak one to a uniform strain.", "The Debye temperature is that of a Debye spectrum with the same mean frequency, and can lie far from the usual one, which rests on the sound waves.", "The dispersion's lines are in the reciprocal axes of the conventional cell, and run from Γ up to the wave that doubles the primitive cell. A point with * is interpolated, which is least sure for the lowest branches, and can make a real mode imaginary. At ζ = 0 the longitudinal modes have their shift for that direction.", "The remaining notes are on the crystal's structure and ground state.", "The gap in r²SCAN is typically 20 to 30% too narrow, by our tests."], "values": {"has_imaginary_modes": false, "highest_frequency_cm-1": 610, "optical_frequencies_at_gamma_cm-1": [41, 95, 95, 146, 152, 173, 187, 187, 237, 370, 393, 448, 448, 470, 503, 503, 518, 533, 533, 543, 566], "highest_longitudinal_frequency_at_gamma_cm-1": 610, "frequencies_at_zone_boundary_cm-1": {"X": [67, 67, 74, 74, 127, 127, 133, 133, 146, 146, 215, 215, 377, 377, 456, 456, 484, 484, 521, 521, 545, 545, 574, 574], "A": [91, 91, 120, 120, 128, 128, 141, 141, 209, 209, 230, 230, 394, 394, 430, 430, 455, 455, 473, 473, 588, 588, 597, 597], "R": [99, 99, 125, 125, 138, 138, 169, 169, 208, 208, 209, 209, 386, 386, 439, 439, 457, 457, 473, 473, 552, 552, 587, 587], "M": [102, 102, 108, 108, 110, 110, 133, 133, 156, 156, 194, 194, 376, 376, 429, 429, 498, 498, 503, 503, 556, 556, 596, 596], "Z": [121, 121, 138, 138, 149, 149, 187, 187, 191, 191, 192, 192, 386, 386, 438, 438, 459, 459, 473, 473, 526, 526, 574, 574]}, "dispersion_cm-1": {"(ζ, 0, 0)": {"ζ = 0": [0, 0, 0, 41, 95, 95, 146, 152, 173, 187, 187, 237, 370, 393, 448, 470, 501, 503, 503, 518, 533, 543, 566, 568], "ζ = 1/8*": [17, 21, 36, 51, 94, 98, 145, 148, 171, 183, 190, 235, 369, 392, 448, 471, 492, 500, 504, 525, 536, 542, 567, 569], "ζ = 1/4*": [35, 42, 62, 76, 90, 107, 141, 142, 164, 174, 198, 230, 368, 391, 449, 474, 477, 495, 508, 534, 538, 542, 569, 572], "ζ = 3/8*": [53, 60, 72, 84, 106, 117, 136, 140, 152, 159, 207, 223, 370, 386, 451, 464, 479, 490, 513, 530, 540, 546, 572, 574], "ζ = 1/2": [67, 67, 74, 74, 127, 127, 133, 133, 146, 146, 215, 215, 377, 377, 456, 456, 484, 484, 521, 521, 545, 545, 574, 574]}, "(ζ, ζ, 0)": {"ζ = 0": [0, 0, 0, 41, 95, 95, 146, 152, 173, 187, 187, 237, 370, 393, 448, 470, 501, 503, 503, 518, 533, 543, 566, 568], "ζ = 1/8*": [30, 30, 48, 58, 96, 98, 144, 144, 169, 185, 189, 233, 368, 391, 446, 472, 487, 501, 502, 530, 538, 541, 568, 572], "ζ = 1/4*": [59, 60, 88, 94, 101, 104, 128, 137, 157, 179, 192, 222, 367, 386, 441, 465, 478, 498, 502, 533, 543, 547, 575, 582], "ζ = 3/8*": [86, 86, 106, 109, 109, 116, 126, 135, 143, 167, 193, 206, 372, 379, 434, 441, 488, 497, 503, 518, 552, 554, 588, 592], "ζ = 1/2": [102, 102, 108, 108, 110, 110, 133, 133, 156, 156, 194, 194, 376, 376, 429, 429, 498, 498, 503, 503, 556, 556, 596, 596]}, "(0, 0, ζ)": {"ζ = 0": [0, 0, 0, 41, 95, 95, 146, 152, 173, 187, 187, 237, 370, 393, 448, 448, 470, 503, 503, 518, 533, 533, 566, 610], "ζ = 1/8*": [38, 38, 54, 70, 116, 116, 154, 158, 172, 184, 184, 233, 374, 391, 448, 448, 470, 496, 496, 510, 528, 528, 557, 610], "ζ = 1/4*": [75, 75, 82, 129, 150, 150, 162, 167, 178, 178, 181, 221, 381, 387, 447, 447, 468, 470, 470, 493, 528, 528, 547, 605], "ζ = 3/8*": [106, 106, 112, 156, 156, 156, 168, 175, 184, 184, 193, 206, 385, 386, 440, 440, 459, 459, 468, 480, 528, 528, 555, 593], "ζ = 1/2": [121, 121, 138, 138, 149, 149, 187, 187, 191, 191, 192, 192, 386, 386, 438, 438, 459, 459, 473, 473, 526, 526, 574, 574]}}, "density_of_states": {"bin_width_cm-1": 40, "percent_of_modes": [0, 3, 12, 16, 11, 8, 0, 0, 0, 8, 4, 12, 8, 9, 8, 0]}, "mean_frequency_cm-1": 315, "mean_frequency_by_element_cm-1": {"Be": 466, "Se": 165}, "debye_temperature_of_the_mean_frequency_K": 605, "widest_gap_cm-1": 130, "branch_groups": [{"branches": 12, "range_cm-1": [0, 237], "kinetic_energy_percent": {"Se": 94}}, {"branches": 2, "range_cm-1": [367, 394], "kinetic_energy_percent": {"Be": 94}}, {"branches": 10, "range_cm-1": [422, 610], "kinetic_energy_percent": {"Be": 94}}], "zero_point_energy_meV_per_atom": 58.6, "vibrational_free_energy_meV_per_atom": {"50 K": 58, "100 K": 56, "200 K": 45, "298 K": 26, "600 K": -71, "1000 K": -255}, "vibrational_entropy_J_per_K_mol_atoms": {"50 K": 1.7, "100 K": 6.3, "200 K": 15.2, "298 K": 22.5, "600 K": 37.9, "1000 K": 50.1}, "isochoric_heat_capacity_J_per_K_mol_atoms": {"50 K": 4.0, "100 K": 9.4, "200 K": 16.3, "298 K": 20.0, "600 K": 23.5, "1000 K": 24.4}, "isochoric_specific_heat_at_298_K_J_per_g_K": 0.454, "mean_on_site_force_constant_N_per_m": {"Be": 121, "Se": 164}, "rms_displacement_along_one_axis_at_298_K_Å": {"Be": 0.097, "Se": 0.081}, "rms_displacement_along_one_axis_at_0_K_Å": {"Be": 0.068, "Se": 0.04}, "rms_displacement_by_axis_at_298_K_Å": {"Be": {"c": 0.091, "perpendicular to c": 0.099}, "Se": {"c": 0.077, "perpendicular to c": 0.084}}}, "measured": ["Measured on BeSe (F-43m): highest zone-centre phonon 501 cm⁻¹ (film, Raman scattering)."], "structure": {"cell": {"a": 6.267, "c": 3.666}, "sites": [["Be", "4f", 0.1691, 0.1691, 0], ["Se", "4g", 0.191, 0.809, 0]], "relaxed_in": "r²SCAN", "starting_structure": "a calculated one from the Alexandria database"}, "ground_state": {"method": "r²SCAN", "program": "dft", "energy_above_hull_meV_per_atom": 62, "magnetic_order": "none"}, "notes_on_the_results": {"notes": ["The zone's boundary is listed only where a wave doubles the cell. The softest mode there has 92% of its kinetic energy on Se, and moves the atoms mostly perpendicular to c. Se moves furthest.", "The remaining notes are on the crystal's structure and ground state.", "The crystal lies 62 meV per atom above another structure of this formula, one from the Materials Project in space group F-43m."]}, "run_times": {"this_property": ["r²SCAN single point, 18 runs: from 6 s (8 atoms, 64 k-points) to 22 s (16 atoms, 32 k-points) on 4 vCPUs (AMD EPYC), summing to 4.8 min.", "r²SCAN single point, 7 runs (32 atoms, 16 k-points): 11 to 13 s each on 16 vCPUs (AMD EPYC), summing to 85 s.", "r²SCAN DFPT permittivity and Born charges with their ground state (8 atoms, 72 k-points, 225-point k-mesh for the density and further k-points of its own for the field's response): 43 s on 4 vCPUs (AMD EPYC).", "phonopy, phonon spectrum and thermal properties from given force constants (8 atoms): 2 s on 4 vCPUs (Intel Xeon).", "phonopy, phonon density of states from given force constants (8 atoms): 2 s on 4 vCPUs (Intel Xeon).", "phonopy, phonon dispersion from given force constants (8 atoms): 2 s on 4 vCPUs (Intel Xeon).", "Together these used 45 vCPU-minutes."]}}